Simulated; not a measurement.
{"formula": "K2USb2Se6", "space_group": "C2/m", "property": "relaxed structure and formation energy", "method": {"name": "r²SCAN+rVV10", "program": "dft", "known_error": "On compounds of Pa to Cm in our tests, with or without rVV10, it missed over 50 measured formation enthalpies by 0.07 to 0.08 eV per atom and 147 volumes by 2.2% on average. Its competing phases and elements may have used any of our builds. Put on one zero, their energies agreed within 0.13 meV per atom in nine of ten, but about one magnetic run in fifty ended in another state."}, "notes": ["A learned potential took the relaxation's first steps, and DFT finished it. No distortion of lower symmetry was looked for, except any that an order of spins or orbitals brings, so the crystal may be unstable against one.", "The values with spin–orbit coupling rest on a further run, with no atom moved and the spins started along c. All the others leave it out. With Pa to Cm we haven't tested the coupling's effect on the formation energy against measurement, and it can differ much between functionals and between programs.", "The hull is built from a list of measured and predicted phases of these elements, in the same method. Most of those were relaxed by a learned potential and then loosely by DFT, which in a few left the potential's cell as it was.", "In our tests the cohesive energies of Th to Cm missed by up to 1 eV per atom.", "A label such as Se1 counts that element's sites, in the structure's order.", "The formation energy is relative to bcc K, α-U, rhombohedral Sb and trigonal Se.", "Our list of phases has no other structure of this formula, so none was compared.", "A partly filled 5f shell has several states in r²SCAN, and a calculation can end in one that is up to 0.1 eV per atom above the lowest, with another gap and another ranking of the magnetic orders.", "The moments on uranium are the spins alone, without the orbital moment, which opposes the spin and is usually as large or larger. The real moments on uranium, and their order, may be quite different, or they may vanish.", "Uranium has no stable isotope, so this crystal is radioactive.", "Its gap is called direct or indirect in the zone of the magnetic cell, which is twice as large as the crystal's primitive cell and folds its bands. r²SCAN puts the filled 5f levels of uranium too high and the empty ones too low, so the real gap may be much wider than r²SCAN's.", "r²SCAN+rVV10 can choose the wrong magnetic order, or give one to a crystal that really has none."], "caution": "Some of these results are doubtful; see the notes after them.", "structure": {"cell": {"a": 7.205, "b": 12.511, "c": 8.058, "beta": 107.92}, "sites": [["K", "4g", 0, 0.1682, 0], ["U", "2c", 0, 0, 0.5], ["Sb", "4h", 0, 0.3299, 0.5], ["Se", "4i", 0.2564, 0, 0.2966], ["Se", "8j", 0.2354, 0.1661, 0.705]], "relaxed_in": "r²SCAN+rVV10", "before_relaxation": {"source": "a calculated one from the Alexandria database", "space_group": "C2/m", "cell": {"a": 7.299, "b": 12.618, "c": 8.234, "beta": 107.92}, "sites": [["K", "4g", 0, 0.1692, 0], ["U", "2c", 0, 0, 0.5], ["Sb", "4h", 0, 0.3307, 0.5], ["Se", "4i", 0.2545, 0, 0.3009], ["Se", "8j", 0.2327, 0.165, 0.6999]]}}, "values": {"formation_energy_eV_per_atom": -0.998, "energy_above_hull_meV_per_atom": 10, "cohesive_energy_eV_per_atom": 3.69, "band_gap_eV": 0.72, "gap_is_direct": false, "least_direct_gap_eV": 0.75, "density_g_per_cm3": 4.97, "volume_Å3_per_atom": 31.41, "magnetic_order": "antiferromagnetic", "kind_of_order_is_decided_in_this_method": true, "net_moment_μB_per_formula_unit": 0.0, "formation_energy_with_spin_orbit_eV_per_atom": -0.993, "band_gap_with_spin_orbit_eV": 0.62, "dimensions_of_bonding": 3, "is_polar": false, "nearest_neighbours_Å": {"U–Se": 2.82, "Sb–Se": 2.84, "K–Se": 3.29}, "neighbours": {"K": "6 Se (4 at 3.29 and 2 at 3.32 Å) [KSe₆ octahedron, angles 77 to 103°]", "U": "6 Se (2 at 2.82 and 4 at 2.86 Å) [USe₆ octahedron, angles 87 to 93°]", "Sb": "6 Se (2 at 2.84, 2 at 2.88 and 2 at 2.92 Å) [SbSe₆ octahedron, angles 85 to 94°]", "Se1": "1 U at 2.82 Å, 2 Sb at 2.92 Å and 2 K at 3.29 Å", "Se2": "2 Sb at 2.84 and 2.88 Å, 1 U at 2.86 Å and 2 K at 3.29 and 3.32 Å"}, "lowest_mixture_of_other_formulas": [{"formula": "K2Sb4Se7", "space_group": "C2/c", "share_of_atoms": 0.591, "formation_energy_eV_per_atom": -0.616, "structure_is_by_analogy": true}, {"formula": "K2U2Se5", "space_group": "Cmce", "share_of_atoms": 0.409, "formation_energy_eV_per_atom": -1.575, "structure_is_from": "Alexandria"}], "energy_above_that_mixture_meV_per_atom": 10}, "notes_on_the_results": {"notes": ["Through its 6 Se, U shares edges with 6 Sb. Through its 6 Se, Sb shares edges with 3 U and 3 Sb. That count leaves out K.", "The relaxed crystal is itself among the listed phases, one from Alexandria.", "The spins lie 7.2 Å or more apart and hardly couple, so they would be paramagnetic at all but the lowest temperatures.", "In its magnetic order, a distortion shifts atoms by up to 0.02 Å, which is averaged out in the structure that is given. Before that averaging, U has 6 Se (2 at 2.82, 2 at 2.85 and 2 at 2.88 Å).", "Spin–orbit coupling changes the gap by at most a third, and on average narrows the direct gaps by under a third of the least one, so the bands are taken not to be inverted by it. Its band edges weren't searched for again with spin–orbit coupling, so its gap with that may be too wide."]}, "run_times": {"relaxation_and_ground_state": ["The learned potential PET-OMat, first guess at the structure, which DFT may not use (11 atoms): 7 s on 4 vCPUs (Intel Xeon).", "r²SCAN+rVV10 single point, 6 runs (11 atoms): from 16 s (40 k-points, light settings) to 49 s (24 k-points, spin-polarised) on 4 vCPUs (Intel Xeon), summing to 3.2 min.", "r²SCAN+rVV10 single point, 10 runs (spin-polarised): from 15 s (22 atoms, 20 k-points, light settings) to 1.7 min (22 atoms, 72 k-points) on 16 vCPUs (Intel Xeon), summing to 6.9 min.", "r²SCAN+rVV10 relaxation, 5 runs (spin-polarised): from 2.3 min (11 atoms, 108 k-points, 2 steps) to 41 min (22 atoms, 72 k-points, 5 steps) on 16 vCPUs (Intel Xeon), summing to 62 min.", "r²SCAN+rVV10 single point with band energies, 3 runs (22 atoms, spin-polarised): from 65 s (18 k-points, bands at 13 k-points) to 6.2 min (72 k-points, bands at 129 k-points) on 16 vCPUs (Intel Xeon), summing to 11 min.", "r²SCAN+rVV10+SOC single point with band energies (22 atoms, 18 k-points, bands at 13 k-points): 3.7 min on 16 vCPUs (Intel Xeon).", "Together these used 22 vCPU-hours."]}}